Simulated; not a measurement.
{"formula": "PdIrF6", "space_group": "P-31c", "property": "band gap", "method": {"name": "HSE06, without phonons or spin–orbit coupling", "program": "dft", "known_error": "In our one test on a magnet of a 4d or 5d metal HSE06's gap was about 2 eV wider than the measured one, and in 44 magnetic insulators of 3d metals it missed by 0.7 eV on average."}, "notes": ["Whether the gap is direct is judged in the zone of the magnetic cell, which is twice as large as the crystal's primitive cell and folds its bands.", "HSE06 with spin–orbit coupling isn't set up here for magnets.", "Spin–orbit coupling, which is left out, may change this gap.", "The remaining notes are on the crystal's structure and ground state.", "The ground state's band edges weren't searched for again with spin–orbit coupling, so its gap with that may be too wide. The ground state's two gaps alone don't show whether spin–orbit coupling has inverted the bands.", "The magnetic orders were compared without spin–orbit coupling, which is strong on Ir, and can change which is lowest.", "r²SCAN can choose the wrong magnetic order, or give one to a crystal that really has none."], "caution": "The crystal's structure or ground state is in some doubt; see the notes after the results.", "values": {"band_gap_eV": 2.0, "gap_type": "indirect", "least_direct_gap_eV": 2.03, "band_gap_with_spin_orbit_eV": null}, "structure": {"cell": {"a": 4.992, "c": 9.583}, "sites": [["Pd", "2c", "1/3", "2/3", 0.25], ["Ir", "2b", 0, 0, 0], ["F", "12i", 0.0177, 0.3242, 0.6184]], "relaxed_in": "r²SCAN", "starting_structure": "a calculated one from the Alexandria database"}, "ground_state": {"method": "r²SCAN", "program": "dft", "energy_above_hull_meV_per_atom": 5, "band_gap_eV": 0.42, "band_gap_with_spin_orbit_eV": 0.27, "magnetic_order": "antiferromagnetic", "kind_of_order_is_decided_in_this_method": false}, "notes_on_the_results": {"notes": ["The remaining notes are on the crystal's structure and ground state.", "The crystal lies 5 meV per atom above another structure of this formula, one from OQMD in space group R-3.", "The magnetic order is undecided, since a last start reached a state below the one that is given, and no other orders were tried there.", "Relaxed from the opposed order's symmetrised structure, with the net moment held at 6 μB in the primitive cell, the crystal reaches a state with parallel spins that lies 6.0 meV per Pd or Ir atom below the state that is given, with a gap of about 0.5 eV.", "In its magnetic order, a distortion strains the crystal by up to 0.6% and shifts atoms by up to 0.03 Å, which is averaged out in the structure that is given."]}, "run_times": {"this_property": ["HSE06 single point with band energies (32 atoms, 20 k-points, bands at 9 k-points, spin-polarised): 3.3 min on 16 vCPUs (AMD EPYC)."]}}